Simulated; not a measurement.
{"formula": "BeS", "space_group": "P4_2/mnm", "property": "spin–orbit splittings at the band edges", "method": {"name": "r²SCAN with spin–orbit coupling", "program": "dft", "known_error": "In our tests on 11 semiconductors with no atom heavier than tellurium, r²SCAN's split-off energies were typically 5% under the measured ones (in Carrier and Wei, arXiv:cond-mat/0403409), while its gaps are usually too narrow, and its spin splittings have had only one test against measurement (Sakano et al., arXiv:1205.3005)."}, "notes": ["The bands, and so the gap, were made self-consistent with spin–orbit coupling, with no atom moved.", "The crystal has an inversion, which with time reversal keeps every level twofold, so no band's spins are split.", "Coordinates of k are in the reciprocal axes of the conventional cell.", "The remaining notes are on the crystal's structure and ground state.", "The gap in r²SCAN is typically 20 to 30% too narrow, by our tests."], "structure": {"cell": {"a": 5.907, "c": 3.46}, "sites": [["Be", "4f", 0.1689, 0.1689, 0], ["S", "4g", 0.1913, 0.8087, 0]], "relaxed_in": "r²SCAN", "starting_structure": "a calculated one from the Alexandria database"}, "values": {"r²SCAN_gap_without_the_coupling_eV": 3.73, "r²SCAN_gap_with_the_coupling_eV": 3.73, "valence_top_at": "near k = (0.06, 0.06, 0)", "conduction_bottom_at": "near k = (0, 0, 0.3)", "valence_spin_splitting_meV": 0, "valence_spin_splitting_coefficient_α_eV_Å": 0, "conduction_spin_splitting_meV": 0, "conduction_spin_splitting_coefficient_α_eV_Å": 0}, "measured": ["Measured on BeS (F-43m): band gap 5.5 eV."], "ground_state": {"method": "r²SCAN", "program": "dft", "energy_above_hull_meV_per_atom": 59, "magnetic_order": "none"}, "notes_on_the_results": {"notes": ["Without the coupling, neither edge is a threefold level that lies clear of the other bands, so no split-off energy is given.", "The remaining notes are on the crystal's structure and ground state.", "The crystal lies 59 meV per atom above another structure of this formula, a measured one (COD 9008836) in space group F-43m."]}, "run_times": {"this_property": ["r²SCAN+SOC single point with band energies (8 atoms, 72 k-points, with a search for the band edges over many further k-points): 5 s on 16 vCPUs (AMD EPYC)."]}}